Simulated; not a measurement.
{"formula": "Sr2CuO2I2", "space_group": "I4/mmm", "property": "band gap and magnetic moments under pressure", "method": {"name": "r²SCAN+rVV10, from cells of slightly less and more volume with the shape and atoms relaxed, at 0 K", "program": "dft", "known_error": "In our tests of r²SCAN on nine mostly stiff crystals without moments, the gap's dE/d ln V was on average 1.0 eV from the measured one and its dE/dP 7 meV per GPa, though a soft crystal's error per GPa can be many times that, and those tests say nothing of a magnet's slopes."}, "notes": ["Its molecules, chains or layers are only weakly bound to one another, so the modulus, and any slope per GPa, is rough.", "The slopes leave out spin–orbit coupling, which can change them.", "The remaining notes are on the crystal's structure and ground state.", "Without a U, the gap in r²SCAN+rVV10 of a compound with moments on an open d shell can be several times too narrow.", "r²SCAN+rVV10 can choose the wrong magnetic order, or give one to a crystal that really has none."], "caution": "Some of these results are doubtful; see the notes after them.", "values": {"gap_slope_with_pressure_meV_per_GPa": 7.3, "gap_slope_with_log_volume_eV": -0.2, "least_direct_gap_slope_with_log_volume_eV": -2.03, "log_moment_slope_with_log_volume": 0.04, "hydrostatic_bulk_modulus_GPa": 27.7}, "structure": {"cell": {"a": 4.02, "c": 19.825}, "sites": [["Sr", "4e", 0, 0, 0.417], ["Cu", "2a", 0, 0, 0], ["O", "4c", 0, 0.5, 0], ["I", "4e", 0, 0, 0.1703]], "relaxed_in": "r²SCAN+rVV10", "starting_structure": "a calculated one from the Materials Project"}, "ground_state": {"method": "r²SCAN+rVV10", "program": "dft", "energy_above_hull_meV_per_atom": 0, "band_gap_eV": 0.54, "band_gap_with_spin_orbit_eV": 0.51, "magnetic_order": "antiferromagnetic"}, "notes_on_the_results": {"notes": ["With 2% less and more volume (steps of 0.02 in ln V), and the shape and atoms relaxed, in the same magnetic order, the pressure changes by +0.61 and −0.49 GPa, which is a bulk modulus of 27.7 GPa. Each 1% of volume changes a by 0.09% and c by 0.81%.", "The r²SCAN+rVV10 gap changes by +5 meV when squeezed and by −3 meV when stretched, so dE/d ln V is −0.20 eV and dE/dP is 7.3 meV per GPa.", "The least direct gap changes by +38 meV when squeezed and by −43 meV when stretched, so its dE/d ln V is −2.03 eV and its dE/dP is 73.3 meV per GPa.", "The integral of the spin density's size, which is 0.10 μB per atom, changes by −0.07% when squeezed and by +0.07% when stretched, so d ln m/d ln V is 0.04.", "A slope of under 1 eV in the volume is within the method's error, so even its sign is unsure."]}, "run_times": {"this_property": ["r²SCAN+rVV10 relaxation in a fixed cell, 6 runs (14 atoms, 160 k-points, spin-polarised): from 21 s (3 steps) to 31 s (2 steps) on 16 vCPUs (AMD EPYC), summing to 2.6 min.", "r²SCAN+rVV10 single point with band energies, 3 runs (14 atoms, 160 k-points, bands at 55 k-points, spin-polarised): 20 to 35 s each on 16 vCPUs (AMD EPYC), summing to 77 s.", "Together these used 62 vCPU-minutes."]}}